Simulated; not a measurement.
{"formula": "SrHgO2", "space_group": "R-3m", "property": "electric field gradients and quadrupole couplings", "method": {"name": "r²SCAN", "program": "dft", "known_error": "These runs use's own PAW data, which differ from the ground state's."}, "notes": ["The gradients are for atoms at rest. Vzz is the tensor's principal value of largest size. A coupling is the size of eQVzz/h, for the isotope's tabulated quadrupole moment Q (Stone, IAEA, INDC(NDS)-0833, 2021).", "Spin–orbit coupling is left out, which can move the gradients at and beside Hg. In our tests it moved some heavy elements' by next to nothing, and Bi's in Bi₂Se₃ by over half.", "We haven't compared a gradient at Hg with measurement, so the known error doesn't cover it.", "The remaining notes are on the crystal's structure and ground state.", "A measured crystal that otherwise matches it is reported with a distortion to a lower symmetry, which the calculated one lacks.", "The gap in r²SCAN is typically 20 to 30% too narrow, by our tests."], "values": {"sites": {"Sr": {"Vzz_1e21_V_per_m2": 5.6, "asymmetry": 0.0, "isotope": "87Sr", "quadrupole_coupling_size_MHz": 41.3, "highest_NQR_line_MHz": 6.89}, "Hg": {"Vzz_1e21_V_per_m2": -78.4, "asymmetry": 0.0, "Vzz_axis": "along c (towards a neighbouring O)", "isotope": "201Hg", "quadrupole_coupling_size_MHz": 734, "highest_NQR_line_MHz": 367}, "O": {"Vzz_1e21_V_per_m2": 13.4, "asymmetry": 0.0, "isotope": "17O", "quadrupole_coupling_size_MHz": 8.27, "highest_NQR_line_MHz": 2.48}}}, "structure": {"cell": {"a": 3.834, "c": 19.059}, "sites": [["Sr", "3a", 0, 0, 0], ["Hg", "3b", 0, 0, 0.5], ["O", "6c", 0, 0, 0.3969]], "relaxed_in": "r²SCAN", "starting_structure": "a measured one from the Crystallography Open Database"}, "ground_state": {"method": "r²SCAN", "program": "dft", "energy_above_hull_meV_per_atom": 0, "magnetic_order": "none"}, "notes_on_the_results": {"notes": ["The remaining notes are on the crystal's structure and ground state.", "The crystal's relaxation began in space group P3_221 with 12 atoms in the primitive cell, and ended within 0.03 Å of the higher symmetry of space group R-3m."]}, "run_times": {"this_property": ["r²SCAN single point with electric field gradients (4 atoms, 500 k-points): 9 s on 4 vCPUs (Intel Xeon)."]}}